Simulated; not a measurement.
{"property": "binding of a point defect to a dislocation", "host": "ZnTe", "host_structure": "zinc-blende", "dislocation": "30° Shockley partial", "burgers_vector": "1/6⟨112⟩, 2.50 Å long", "line": "⟨110⟩", "glide_plane": "{111}", "core": "Te core", "form": "a bonding that the learned potential proposed", "defect": "Se in place of Te", "series": ["Substitutes for Te, and its vacancy, at the 30° Shockley partial (Te core) in ZnTe, by defect", "Se in place of Te at the dislocations of ZnTe, by dislocation"], "definition": "The defect's energy in the perfect crystal less that at its best place found at the core, each over the same cell without it, so that a positive value means attraction. The defect is defined by the atoms added and removed, and may take any shape. The main value has the Fermi level at the middle of each method's own gap, and on each side the charge that HSE06 makes stable there, among those found. The cores' own bands keep their filling.", "cell": "A periodic cell of 576 atoms, 17.3 Å long along the line, has two straight dislocations of opposite sign, joined by a ribbon of intrinsic stacking fault. Each lies 21 Å from the nearest other, and the cell was strained to cancel its mean stress, except along the line. The two cores are chemically unlike, and can carry opposite charges, which shifts each one's electrostatic potential. One dislocation takes the defect.", "method": "Plane-wave PAW DFT in our DFT code, at 0 K, with no vibrations or spin–orbit coupling. Every run has a cutoff of 330 eV (the middle of its fade, and below the program's default for many elements), with our DFT code's larger frozen core for Te, and Gaussian smearing of 0.01 eV. r²SCAN relaxed the structures, at its own lattice. The values in HSE06 and a dielectric-dependent r²SCAN hybrid (12.7% exact exchange, which is 1/ε∞ in r²SCAN) are single points on those. Each supercell's energy follows our DFT code's search for lower electronic states, magnetic ones included. The reference is a perfect supercell of 576 atoms with the same length along the line. Forces are under 0.02 eV/Å, at the k-point (¼, ¼, ¼). Charged cells have Kumagai and Oba's correction, with r²SCAN's static permittivity (a mean of 10.5), and the two cells are aligned by the potential at the atoms farthest from the cores. A charge counts only where our own test finds its carriers bound to the defect, and not spread through the cell or along a core. A carrier that only a hybrid's own relaxation would trap is missed.", "search": "At the core the learned potential PET-MAD made 68 relaxations, from unlike sites and from random leaps. At each charge of the main search another learned potential relaxed 46 starts. DFT relaxed 18 structures: the lowest of those and some sites picked for their strain or bonding, and at other charges its own lowest and some with a bond opened. The perfect crystal was searched likewise, with 3 in DFT.", "known_errors": "This kind of calculation missed its small check against measurements. In Si, r²SCAN binds neutral O 44% and neutral B 90% more strongly than measured, and neutral Au 53% more weakly, though measurements average over sites. A weaker check of sites, mostly against images of nitride alloys, passed with 9 of 10: in eight cases in GaN, AlN and diamond (four from one experiment) r²SCAN puts the solute on the observed side of the core, as its size alone would, and in GaN it picks the dislocation that gathers more Al, but not the one that gathers more Mg. Binding energies in other hosts, and the charge levels, are unchecked. In 15 repeats, a cell with 1.8 times the atoms changed r²SCAN's binding by 0.025 eV (3%) on average, and by up to 0.08 eV (20%) for a charged dopant in GaAs. In 5, a longer line changed it by 0.016 eV (1%) on average. In 29 random cases, two searches from different seeds, one twice as wide and neither with exchanges of atoms, gave main values within 0.05 eV in 25. For a vacancy and an interstitial in SiC they differed by 0.6 and 0.7 eV (19 and 66%). In 6 cases the energy at some charge differed by over 0.1 eV, so the other charges and the levels are less sure. On 67 bindings in 14 semiconductors, r²SCAN in VASP differed by 0.024 eV (2%) on average, and at most by 0.18 eV (43%), for Cu in InP. That leaves out five in which VASP ended in another spin state, and those in which it gave no value. In 58 tests of r²SCAN, PBEsol and RPBE on small cells, these settings gave forces within 0.5% of those at 600 eV with the default cores.", "charge": {"at_the_core": 0, "in_the_perfect_crystal": 0}, "binding_energy_eV": {"r²SCAN": 0.18, "HSE06": 0.16, "dielectric-dependent r²SCAN hybrid": 0.18}, "agreement": "All find attraction. They span 0.02 eV, or 12% of their mean size.", "by_charge": {"+3": {"r²SCAN at the core": "4 Zn at 2.45–2.53 Å, 1.0 μB, but not stable while the clean core is neutral, so the core itself may hold these carriers", "r²SCAN in the perfect crystal": "not calculated"}, "+2": {"r²SCAN at the core": "3 Zn at 2.40–2.41 Å, 0.0 μB, but not stable while the clean core is neutral, so the core itself may hold these carriers", "r²SCAN in the perfect crystal": "leaves holes in a band"}, "+1": {"r²SCAN at the core": "3 Zn at 2.40 Å, 1.0 μB, but not stable while the clean core is neutral, so the core itself may hold these carriers", "r²SCAN in the perfect crystal": "not calculated"}, "0": {"r²SCAN at the core": "3 Zn at 2.40–2.41 Å, 0.0 μB", "r²SCAN in the perfect crystal": "4 Zn at 2.50–2.51 Å, 0.0 μB", "binding_eV": {"r²SCAN": 0.18, "HSE06": 0.16}}, "−2": {"r²SCAN at the core": "not calculated", "r²SCAN in the perfect crystal": "leaves electrons in a band"}}, "charge_levels": {"about": "Transitions between the charges that count, in eV above the perfect crystal's valence edge, so with no shallow, hydrogen-like ones. HSE06 has only the charges that r²SCAN makes stable, or nearly so, in or near its gap, at the core or in the crystal. The core's are given only within the window in which the clean core stays neutral, as judged by the clean array's bands and by opening or forming a bond to trap two carriers, with like trials of one. Here it's narrowed by a deeper trap, which separate runs found by relaxing a guest's charged form without the guest.", "r²SCAN": {"crystal's_gap": 1.8, "in_the_perfect_crystal": "none found", "window": [0.48, 1.64], "at_the_core": "none found", "binding_eV_with_the_Fermi_level_at_the_window's_ends": [0.19, 0.18]}, "HSE06": {"crystal's_gap": 2.24, "in_the_perfect_crystal": "none found", "window": [0.8, 2.08], "at_the_core": "none found", "binding_eV_with_the_Fermi_level_at_the_window's_ends": [0.16, 0.16]}}, "by_place": {"about": "r²SCAN's binding at each unlike place that it relaxed, with the charge 0 there and in the perfect crystal.", "columns": ["x from the core's middle (Å)", "y", "the clean site's volume (% over the crystal's)", "nearest atoms", "binding (eV)"], "rows": [[-2.0, -0.5, 8.0, "3 Zn at 2.40–2.41 Å", 0.18], [1.5, -0.6, 9.6, "3 Zn at 2.40–2.41 Å", 0.17], [-2.0, -0.4, -0.2, "4 Zn at 2.45–2.58 Å", 0.1], [-0.8, -4.0, -2.6, "4 Zn at 2.47–2.54 Å", 0.07], [1.6, -0.6, 9.6, "3 Zn at 2.39–2.42 Å", 0.02], [-9.6, -11.0, 0.0, "4 Zn at 2.50–2.51 Å", 0.0, "between the dislocations"]]}, "structures_in_r²SCAN": {"about": "Of the main states. Atoms are given in Å from the guest, with z along the line, and at the core y normal to {111}. The crystal's nearest neighbours are 2.65 Å apart. A Löwdin charge depends on its basis, and suits only a comparison of the two places.", "clean_core": {"period_ang": 8.65, "in_8.65_ang_of_line": {"rings_of_3_4_5_or_7_atoms": {"4": 1}, "atoms_without_their_four_usual_neighbours": {"Te bonded to 3 Zn": 2}}, "shortest_and_longest_bonds_ang": {"Zn–Te": [2.56, 2.75]}, "least_and_greatest_bond_angle_deg": [84, 134]}, "at_the_core": {"ang_from_the_core's_middle": 2.1, "side": "the extra half-plane's (compressed)", "clean_site's_Voronoi_volume_percent_over_the_crystal's": 8.0, "clean_site's_neighbours": {"Zn": 3}, "electron's_potential_energy_at_the_clean_site_over_the_far_atoms'_eV": 0.98, "nearest_atoms": "3 Zn at 2.40–2.41 Å", "ang_off_its_site": 0.13, "host_atoms_that_moved_over_0.3_bonds": 0, "Lowdin_charge_e": -1.0, "moment_added_to_the_cell_muB": 0.0, "atoms": ["Se 0.00 0.00 0.00", "Zn -2.23 0.89 -0.03", "Zn 1.15 0.80 -1.95", "Zn -0.09 -2.39 -0.29", "Te 3.44 0.03 1.05", "Te 1.14 -3.41 1.84", "Zn 2.32 0.87 3.20", "Te -2.04 3.57 0.36", "Te -3.62 0.12 2.13", "Te 1.73 3.48 -1.59", "Te -3.63 0.12 -2.17", "Te -2.54 -3.42 -0.16", "Te 0.01 0.09 4.29", "Te 0.02 0.08 -4.32", "Te 1.16 -3.45 -2.44", "Zn 0.52 4.35 0.57", "Te 3.49 0.07 -3.08", "Zn 3.62 -2.50 1.56"]}, "in_the_perfect_crystal": {"nearest_atoms": "4 Zn at 2.50–2.51 Å", "ang_off_its_site": 0.0, "host_atoms_that_moved_over_0.3_bonds": 0, "Lowdin_charge_e": -1.04, "moment_added_to_the_cell_muB": 0.0, "relaxation_volume_from_the_cell's_pressure_ang3": -12.5, "atoms": ["Se 0.00 0.00 0.00", "Zn 0.00 -2.50 0.00", "Zn 2.36 0.83 0.00", "Zn -1.18 0.83 2.05", "Zn -1.18 0.83 -2.05", "Te -1.23 3.49 2.14", "Te -1.23 3.49 -2.14", "Te 3.71 0.00 2.14", "Te 1.23 -3.49 2.14", "Te -3.71 0.00 2.14", "Te 3.71 0.00 -2.14", "Te 2.47 3.49 0.00", "Te -3.71 0.00 -2.14", "Te 1.23 -3.49 -2.14", "Te -2.47 -3.50 0.00", "Te 0.00 0.00 4.29", "Te 0.00 0.00 -4.29"]}}, "run_times": ["r²SCAN relaxation of the host alone in the dipole's cell, with a search for lower electronic states, in our DFT code (576 atoms): 57 s on one H100.", "a search of a defect's sites and shapes, with the learned potential PET-MAD, 2 runs (576 atoms): 220 to 247 s each on 16 vCPUs (AMD EPYC 9755).", "r²SCAN relaxation of the defect in the dipole's cell, with a search for lower electronic states, in our DFT code, 18 runs (576 atoms): 59 to 145 s each on one H100.", "relaxations with a learned potential, and not DFT, 8 runs (576 atoms): 2 to 15 s each on one shared H100.", "r²SCAN relaxation of the host after the guest has left, in the dipole's cell, with a search for lower electronic states, in our DFT code, 6 runs (576 atoms): 65 to 93 s each on one H100.", "HSE06 single point of the defect in the dipole's cell, with a search for lower electronic states, in our DFT code, 5 runs (576 atoms): 143 to 160 s each on one H100.", "HSE06 single point of the host alone in the dipole's cell, with a search for lower electronic states, in our DFT code (576 atoms): 124 s on one H100.", "r²SCAN relaxation of carriers that the clean core traps, in the dipole's cell, with a search for lower electronic states, in our DFT code, 7 runs (576 atoms): 152 to 400 s each on one H100.", "HSE06 single point of carriers that the clean core traps, in the dipole's cell, with a search for lower electronic states, in our DFT code, 2 runs (576 atoms): 153 to 161 s each on one H100.", "dielectric-dependent r²SCAN hybrid single point of the defect in the dipole's cell, with a search for lower electronic states, in our DFT code (576 atoms): 203 s on one H100.", "dielectric-dependent r²SCAN hybrid single point of the host alone in the dipole's cell, with a search for lower electronic states, in our DFT code (576 atoms): 190 s on one H100.", "r²SCAN relaxation of the host alone in the perfect supercell, with a search for lower electronic states, in our DFT code (576 atoms): 49 s on one H100.", "r²SCAN relaxation of the defect in the perfect supercell, with a search for lower electronic states, in our DFT code, 3 runs (576 atoms): 62 to 77 s each on one H100.", "HSE06 single point of the defect in the perfect supercell, with a search for lower electronic states, in our DFT code (576 atoms): 147 s on one H100.", "HSE06 single point of the host alone in the perfect supercell, with a search for lower electronic states, in our DFT code (576 atoms): 127 s on one H100.", "dielectric-dependent r²SCAN hybrid single point of the defect in the perfect supercell, with a search for lower electronic states, in our DFT code (576 atoms): 213 s on one H100.", "dielectric-dependent r²SCAN hybrid single point of the host alone in the perfect supercell, with a search for lower electronic states, in our DFT code (576 atoms): 191 s on one H100."]}